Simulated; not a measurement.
{"title": "On fluorinated monoclinic ZrO₂(-111), with 18.0 F per nm², one Zr atom takes 2 acac in exchange for the surface's halide", "sort": "ligand exchange", "process": "A model of a step in thermal atomic layer etching. Materials and reagents are varied systematically, so this pair needn't be a known or workable etch.", "surface": "fluorinated monoclinic ZrO₂(-111), with 18.0 F per nm². The reacting atom is one of the top Zr atoms, chosen for its bonds to F. As prepared it has 5 F and 3 O as neighbours, of which 1 F is terminal. But the starting surface here is a rebuilt form that a search found, 0.85 eV below the prepared one in r²SCAN+rVV10, in which the Zr atom has already come out onto the surface, 6.4 Å from its site, and has 6 F as neighbours. An O and an F have also traded sites 8 Å from that atom, which gives 0.2 eV of that gain.", "notation": "Each energy is that of its equation's right side less the left, so it's negative where energy is released. What isn't in square brackets is a gas. acac is acetylacetonate.", "series": [{"series": "On fluorides and fluorinated surfaces, a metal atom takes 2 acac in exchange for the surface's halide", "what_changes": "the surface", "here": "fluorinated monoclinic ZrO₂(-111), with 18.0 F per nm²"}, {"series": "On fluorinated monoclinic ZrO₂(-111), with 18.0 F per nm², one Zr atom takes 2 of an anionic ligand in exchange for the surface's halide", "what_changes": "the ligand", "here": "acac"}, {"series": "On fluorinated monoclinic ZrO₂(-111), with 18.0 F per nm², one Zr atom takes one acac after another", "what_changes": "their number", "here": 2}], "method": {"slab": "The slab was cut from the bulk crystal, with 3 trilayers, of which the lowest is held. Some of the top layer's O were each exchanged for two F, at places that were sought with the learned potential PET-MAD and ranked in r²SCAN+rVV10. That layer is an oxyfluoride, with about a quarter of the F below the surface. Its back has the same ending, which is held too. For this record DFT relaxed all but the 48 held atoms of the slab's 132 (Zr₃₆O₄₈F₄₈), in a periodic cell of 11.97 by 12.18 Å at 114° (1.33 nm²) that is 30 Å high.", "dft": "Plane-wave PAW DFT in our DFT code, with a cutoff of 570 eV (around which the plane waves fade out), the Γ point alone, Gaussian smearing of 0.02 eV and a dipole correction. Each gas is one molecule in a box, at the same cutoff. Structures were converged on r²SCAN+rVV10's own forces, to 0.03 eV/Å unless a doubt says otherwise, by our optimiser, in which a learned potential only chooses the next point. Each energy is then a single point with a search for lower electronic states, magnetic ones included. The values in HSE06-D3(BJ), rev-vdW-DF2, RPBE and ωB97M-V are such single points on r²SCAN+rVV10's structures, and not those methods' own minima or saddles. RPBE has no dispersion term, so can put a state that dispersion binds, as it does a large adsorbed molecule, far too high.", "search": "Each changed surface was searched with the potential PET-MAD-S 1.6, learned from r²SCAN without spin, with D3(BJ) added, in 480 to 768 relaxations from random starts, short hot dynamics, ligands placed anew and hops of anions. Only forms in which every ligand is whole and bonded to the reacting atom, and no other metal atom has moved by over 1.6 Å, were counted. Those counts include a deeper search, from new starts and with more moves of anions, for the starting surface, the surface with 1 acac on its Zr atom and 1 F fewer, the surface with 2 acac on its Zr atom and 2 F fewer and the surface without its Zr atom and 4 F. The prepared surface stays the start unless DFT puts another form over 0.1 eV lower. For the surface with 2 acac on its Zr atom and 2 F fewer, DFT also relaxed a form that was found from another start, or on the matching slab of Hf. A further search began from a form of the state before that DFT had relaxed. The vacancy was also searched without the limit on moves, which found nothing over 0.1 eV below the given form. More starts were then made from these states' forms and their relatives' (with other ligands, or more or fewer, on this slab or a like one), and most were first relaxed and ranked with a second learned potential. Such a start led DFT to the given form of [the starting surface], [the surface with 1 acac on its Zr atom and 1 F fewer], [the surface with 2 acac on its Zr atom and 2 F fewer] and [the surface without its Zr atom and 4 F]. This record's counts and times leave out that ranking, and the starts that weren't kept. Molecules' shapes and spins were searched with the learned potential OrbMol-v2. DFT relaxed the lowest one or few of each, and its own lowest is given. A lower form may exist."}, "known_errors": ["This sort missed our check against the temperatures at which chlorosilanes and TiCl₄ begin to etch fluoride powders, which tests only an order. Over 17 cases, the energy of an atom's whole removal from one flat face in r²SCAN+rVV10 put 28 of 38 like pairs (74%) in the measured order, where the mark was 75% and chance gives 50%. Those cases rest on seven slabs, and no other ligand or sort of surface was tested.", "A search with twice the effort and another seed led DFT to a form of one of the changed surfaces over 0.1 eV lower in 11 of 46 repeated cases (by up to 1.33 eV). Those repeats were made without any deeper search. On halides, slabs with 1.5 to 2.1 times the atoms changed 12 cases' energies by 0.076 eV on average (2.1% of their mean size), and by at most 0.22. VASP, on the same structures and where it found the same total moments, changed 26 cases' energies by 0.035 eV on average (1.3% of their mean size), and by at most 0.18. A finer k-mesh changed 24 cases' energies by 0.007 eV on average (0.2% of their mean size), and by at most 0.08.", "With two or more ligands on the atom, one search alone can miss a far lower form. ", "Molecules and crystals passed our check of the changes between like cases, against measured or tabulated enthalpies, which include the vibrations that these energies lack. r²SCAN+rVV10's mean errors, with their shares of the enthalpies' mean size, were 0.17 eV (5%) for 19 sublimations of halides, 0.10 eV (9%) for 13 gaseous dimers and adducts, 0.31 eV (33%) for 9 gas reactions that each exchange two to four F for Cl (half of it from InF₃ alone) and 0.33 eV (35%) for 4 reactions that form gaseous acetylacetonates. In the first two groups its values mostly lie above the enthalpies. On r²SCAN+rVV10's structures the four shares were 4, 8, 50 and 52% in HSE06-D3(BJ); 11, 10, 39 and 46% in rev-vdW-DF2; 43, 42, 41 and 53% in RPBE; 4, 5, 35 and 24% in ωB97M-V.", "Energies are electronic ones, extrapolated to no smearing, with no zero-point, thermal or entropy terms and no spin–orbit coupling. They hold for this slab and coverage, and the slab's size wasn't varied for this case.", "These are differences between minima. No barrier was calculated, nor any decomposition of the ligands, and each gas is the one written molecule, though some would condense or form larger ones."], "doubts": ["Some of these results are doubtful; see the notes after them."], "values": [{"quantity": "energy to take up the last ligand from its acid", "definition": "[the surface with 1 acac on its Zr atom and 1 F fewer] + Hacac → [the surface with 2 acac on its Zr atom and 2 F fewer] + HF", "eV": {"r²SCAN+rVV10": -0.57, "HSE06-D3(BJ)": -0.73, "rev-vdW-DF2": -0.45, "RPBE": 0.37, "ωB97M-V": -0.66}, "agreement": "The 4 methods with dispersion agree on the sign, and span 0.28 eV, or 49% of r²SCAN+rVV10's value. RPBE, without dispersion, has the opposite sign to r²SCAN+rVV10."}, {"quantity": "energy for the atom to leave with its ligands", "definition": "[the surface with 2 acac on its Zr atom and 2 F fewer] → [the surface without its Zr atom and 4 F] + ZrF₂(acac)₂", "eV": {"r²SCAN+rVV10": 3.77, "HSE06-D3(BJ)": 3.83, "rev-vdW-DF2": 3.01, "RPBE": 0.19, "ωB97M-V": 3.9}, "agreement": "The 4 methods with dispersion agree on the sign, and span 0.89 eV, or 24% of r²SCAN+rVV10's value. RPBE, without dispersion, has the same sign as r²SCAN+rVV10."}, {"quantity": "energy for the atom to leave as its plain halide", "definition": "[the starting surface] → [the surface without its Zr atom and 4 F] + ZrF₄", "eV": {"r²SCAN+rVV10": 2.66, "HSE06-D3(BJ)": 2.46, "rev-vdW-DF2": 2.09, "RPBE": 0.89, "ωB97M-V": 2.71}, "agreement": "The 4 methods with dispersion agree on the sign, and span 0.62 eV, or 23% of r²SCAN+rVV10's value. RPBE, without dispersion, has the same sign as r²SCAN+rVV10."}, {"quantity": "energy of the whole removal from this site", "definition": "[the starting surface] + 2 Hacac → [the surface without its Zr atom and 4 F] + ZrF₂(acac)₂ + 2 HF", "eV": {"r²SCAN+rVV10": 2.22, "HSE06-D3(BJ)": 2.04, "rev-vdW-DF2": 1.86, "RPBE": 1.2, "ωB97M-V": 2.1}, "agreement": "The 4 methods with dispersion agree on the sign, and span 0.36 eV, or 16% of r²SCAN+rVV10's value. RPBE, without dispersion, has the same sign as r²SCAN+rVV10."}, {"quantity": "energy to take up the last ligand from another reagent", "definition": "[the surface with 1 acac on its Zr atom and 1 F fewer] + Sn(acac)₂ → [the surface with 2 acac on its Zr atom and 2 F fewer] + SnF(acac)", "eV": {"r²SCAN+rVV10": -0.79, "HSE06-D3(BJ)": -0.96, "rev-vdW-DF2": -0.71, "RPBE": -0.19, "ωB97M-V": -0.8}, "agreement": "The 4 methods with dispersion agree on the sign, and span 0.25 eV, or 32% of r²SCAN+rVV10's value. RPBE, without dispersion, has the same sign as r²SCAN+rVV10."}, {"quantity": "energy of the whole removal from this site by that reagent", "definition": "[the starting surface] + 2 Sn(acac)₂ → [the surface without its Zr atom and 4 F] + ZrF₂(acac)₂ + 2 SnF(acac)", "eV": {"r²SCAN+rVV10": 1.77, "HSE06-D3(BJ)": 1.58, "rev-vdW-DF2": 1.33, "RPBE": 0.06, "ωB97M-V": 1.81}, "agreement": "The 4 methods with dispersion agree on the sign, and span 0.48 eV, or 27% of r²SCAN+rVV10's value. RPBE, without dispersion, has the same sign as r²SCAN+rVV10."}], "notes": ["With 1 acac, 1 of the surface's own O has changed site. That state's energy includes this, on which the methods can differ much.", "With 2 acac, 1 of the surface's own O has changed site. That state's energy includes this, on which the methods can differ much."], "states": {"about": "All of these are r²SCAN+rVV10's, unless a key names another method. An atom's number is its place in the cell, and a bonded neighbour is any atom within about 1.3 times the sum of the covalent radii. A slab's gap and edges are those of the whole thin slab at its k-points, surface states and underside included, so they aren't the material's own. Where a molecule has no bound empty level, its LUMO is a state of its box. The dipole is the whole cell's, and is positive where its positive end is on top. Numbers differ from state to state. Positions are those of the reacting atom, its ligands and their bonded neighbours, or of the atoms around a vacancy, with the vacuum along +z.", "each": [{"state": "the starting surface", "formula": "Zr₃₆O₄₈F₄₈", "other_starts_relaxed_by_dft_lie_higher_by_eV": [0.19, 0.33, 0.33, 0.37, 0.37, 0.43, 0.43, 0.85], "bonded_neighbours_Å": {"Zr112": "F128 1.89, F131 1.89, F95 1.90, F124 2.22, F130 2.22, F127 2.24"}, "bonds_that_tie_it_to_the_surface_Å": {"Zr112": [2.22, 2.22, 2.24]}, "bader_charges_e": {"Zr112": 2.82}, "gap_eV": {"r²SCAN+rVV10": 4.6, "HSE06-D3(BJ)": 5.74}, "band_edges_from_the_vacuum_eV": {"r²SCAN+rVV10": {"highest_filled": -9.79, "lowest_empty": -5.18}, "HSE06-D3(BJ)": {"highest_filled": -10.65, "lowest_empty": -4.91}}, "dipole_e_Å": -0.2, "positions_Å": "F95 0.27 -3.77 18.82; Zr112 -0.48 -2.16 18.16; F124 -1.20 -0.70 16.65; F127 0.88 -2.41 16.40; F128 -1.99 -1.82 19.26; F130 -1.85 -3.40 16.92; F131 0.73 -0.84 18.77"}, {"state": "the surface with 1 acac on its Zr atom and 1 F fewer", "formula": "Zr₃₆C₅H₇O₅₀F₄₇", "other_starts_relaxed_by_dft_lie_higher_by_eV": [0.27, 0.33, 0.4, 0.45, 0.97, 1.38, 1.44, 1.5, 1.52], "bonded_neighbours_Å": {"Zr111": "F130 1.89, F123 2.09, F129 2.10, F126 2.17, O132 2.03, O138 2.05"}, "bonds_that_tie_it_to_the_surface_Å": {"Zr111": [2.09, 2.1, 2.17]}, "ligands'_bonds_to_metal_atoms_Å": ["acac: O132–Zr111 2.03, O138–Zr111 2.05"], "rise_from_its_starting_place_Å": -0.11, "bader_charges_e": {"Zr111": 2.81, "O132": -1.22, "O138": -1.23, "sum over the ligands": -0.49}, "gap_eV": {"r²SCAN+rVV10": 3.6, "HSE06-D3(BJ)": 4.42}, "dipole_e_Å": 1.09}, {"state": "the surface with 2 acac on its Zr atom and 2 F fewer", "formula": "Zr₃₆C₁₀H₁₄O₅₂F₄₆", "other_starts_relaxed_by_dft_lie_higher_by_eV": [0.08, 0.13, 0.24, 0.24, 0.25, 0.59, 1.71, 1.74, 1.83, 1.86], "bonded_neighbours_Å": {"Zr111": "O131 2.08, O145 2.08, O137 2.09, O151 2.09, F126 2.14, F123 2.18, F129 2.18"}, "bonds_that_tie_it_to_the_surface_Å": {"Zr111": [2.14, 2.18, 2.18]}, "ligands'_bonds_to_metal_atoms_Å": ["acac: O131–Zr111 2.08, O137–Zr111 2.09", "acac: O145–Zr111 2.08, O151–Zr111 2.09"], "rise_from_its_starting_place_Å": -0.09, "bader_charges_e": {"Zr111": 2.78, "O131": -1.23, "O137": -1.22, "O145": -1.23, "O151": -1.22, "sum over the ligands": -1.07}, "gap_eV": {"r²SCAN+rVV10": 3.25, "HSE06-D3(BJ)": 4.01}, "band_edges_from_the_vacuum_eV": {"r²SCAN+rVV10": {"highest_filled": -6.44, "lowest_empty": -3.19}, "HSE06-D3(BJ)": {"highest_filled": -6.93, "lowest_empty": -2.92}}, "dipole_e_Å": 1.29, "positions_Å": "Zr111 -0.31 -1.93 18.07; F123 -1.04 -0.62 16.50; F126 0.89 -2.43 16.37; F129 -1.66 -3.15 16.87; O131 -0.21 -3.84 18.90; C132 0.77 -4.68 18.81; C133 0.40 -6.12 18.83; C134 2.10 -4.27 18.74; C135 2.47 -2.93 18.89; C136 3.89 -2.53 19.11; O137 1.61 -1.97 18.88; H138 -0.12 -6.35 19.76; H139 1.26 -6.77 18.72; H140 -0.31 -6.32 18.02; H141 2.88 -5.01 18.69; H142 3.97 -2.09 20.10; H143 4.16 -1.76 18.39; H144 4.56 -3.38 19.02; O145 -2.15 -1.70 19.01; C146 -2.91 -0.65 19.01; C147 -4.38 -0.91 19.07; C148 -2.40 0.64 18.96; C149 -1.03 0.91 18.96; C150 -0.51 2.30 19.05; O151 -0.14 -0.02 18.89; H152 -4.62 -1.40 20.02; H153 -4.97 -0.01 18.96; H154 -4.64 -1.62 18.28; H155 -3.09 1.47 18.97; H156 0.32 2.34 19.76; H157 -0.09 2.57 18.07; H158 -1.29 3.01 19.32"}, {"state": "Hacac", "formula": "C₅H₈O₂", "bonded_neighbours_Å": {"H1": "O8 1.03"}, "bader_charges_e": {"H1": 0.65, "O8": -1.2}}, {"state": "HF", "formula": "HF", "bonded_neighbours_Å": {"H1": "F2 0.92"}, "bader_charges_e": {"H1": 0.72, "F2": -0.72}}, {"state": "the surface without its Zr atom and 4 F", "formula": "Zr₃₅O₄₈F₄₄", "other_starts_relaxed_by_dft_lie_higher_by_eV": [0.06, 0.09, 0.1, 0.12, 0.15, 1.17, 1.21, 1.3, 1.33, 1.37], "bonded_neighbours_Å": {"F123": "Zr105 1.89", "F126": "Zr111 1.89", "F121": "Zr102 1.89", "Zr105": "F123 1.89, F99 2.23, O92 2.12, O109 2.15, O89 2.19, O86 2.23, O79 2.25", "F124": "Zr106 1.90", "Zr112": "F127 1.88, F117 2.12, F100 2.24, F114 2.41, O85 2.06, O109 2.15, O89 2.16", "Zr106": "F124 1.90, F119 2.19, O88 2.11, O108 2.13, O85 2.16, O91 2.25, O80 2.30"}, "gap_eV": {"r²SCAN+rVV10": 4.55, "HSE06-D3(BJ)": 5.69}, "dipole_e_Å": 0.01, "positions_Å": "Zr105 8.45 9.46 14.56; Zr106 14.61 13.20 14.60; Zr112 11.37 10.92 15.24; F121 5.50 10.90 16.69; F123 8.24 9.57 16.44; F124 14.81 12.93 16.47; F126 4.81 7.33 17.01"}, {"state": "ZrF₂(acac)₂", "formula": "ZrC₁₀H₁₄O₄F₂", "bonded_neighbours_Å": {"Zr1": "F2 1.92, F3 1.92, O4 2.10, O18 2.10, O10 2.19, O24 2.19"}, "bader_charges_e": {"Zr1": 2.78, "F2": -0.71, "F3": -0.71, "O4": -1.25, "O10": -1.25, "O18": -1.25, "O24": -1.25}, "homo_lumo_gap_eV": {"r²SCAN+rVV10": 3.64, "HSE06-D3(BJ)": 4.45}, "positions_Å": "Zr1 11.36 11.37 10.35; F2 12.12 11.00 12.08; F3 12.26 13.01 9.88; O4 12.61 10.22 9.12; C5 12.54 9.08 8.53; C6 13.65 8.77 7.59; C7 11.51 8.16 8.75; C8 10.48 8.37 9.69; C9 9.47 7.29 9.93; O10 10.36 9.43 10.37; H11 14.60 8.82 8.13; H12 13.69 9.54 6.82; H13 13.55 7.79 7.13; H14 11.54 7.22 8.22; H15 9.51 7.01 10.98; H16 9.63 6.42 9.31; H17 8.47 7.70 9.75; O18 9.58 12.13 11.18; C19 8.37 12.30 10.79; C20 7.41 12.72 11.84; C21 7.96 12.11 9.47; C22 8.84 11.79 8.42; C23 8.33 11.71 7.02; O24 10.08 11.57 8.59; H25 6.40 12.85 11.46; H26 7.75 13.66 12.29; H27 7.40 11.98 12.64; H28 6.92 12.28 9.23; H29 8.57 10.72 6.61; H30 8.87 12.43 6.40; H31 7.26 11.89 6.95"}, {"state": "ZrF₄", "formula": "ZrF₄", "bonded_neighbours_Å": {"Zr1": "F5 1.90, F3 1.90, F2 1.90, F4 1.90"}, "bader_charges_e": {"Zr1": 2.75, "F5": -0.69}}, {"state": "Sn(acac)₂", "formula": "SnC₁₀H₁₄O₄", "bonded_neighbours_Å": {"Sn1": "O8 2.15, O22 2.15, O2 2.26, O16 2.26"}, "bader_charges_e": {"Sn1": 1.45, "O22": -1.25}}, {"state": "SnF(acac)", "formula": "SnC₅H₇O₂F", "bonded_neighbours_Å": {"Sn1": "F2 1.96, O9 2.13, O3 2.13"}, "bader_charges_e": {"Sn1": 1.44, "F2": -0.76, "O9": -1.25}}]}, "notes_on_the_results": {"doubts": ["In the surface with 2 acac on its Zr atom and 2 F fewer the ligands come within 2.8 Å of their periodic images, so its energy is that of a crowded layer.", "In the surface with 2 acac on its Zr atom and 2 F fewer, 4 atoms that lay over 6 Å from the site have moved by over 0.9 Å, so its energy includes a wider rearrangement, and may depend on the cell."]}, "run_times": ["r²SCAN+rVV10 relaxation in our DFT code, with the learned potential PET-MAD choosing the steps, 51 runs (127 to 158 atoms): 41 to 352 s each on 16 vCPUs (AMD EPYC, AMD EPYC 9755, Intel Xeon).", "r²SCAN+rVV10 single point in our DFT code, with a search for lower electronic states, 51 runs (127 to 158 atoms): 79 to 359 s each on 16 vCPUs (AMD EPYC, AMD EPYC 9755, Intel Xeon).", "search for low forms with the learned potential PET-MAD and D3(BJ), 12 runs (127 to 158 atoms): 1,412 to 6,724 s each on 16 vCPUs (AMD EPYC, Intel Xeon).", "search for low forms with the learned potential PET-MAD and D3(BJ), 2 runs (132 atoms): 2,909 to 4,368 s each on 32 vCPUs (AMD EPYC, Intel Xeon).", "rev-vdW-DF2 single point in our DFT code, with a search for lower electronic states, 5 runs (127 to 158 atoms): 92 to 159 s each on 16 vCPUs (AMD EPYC 9755).", "RPBE single point in our DFT code, with a search for lower electronic states, 5 runs (127 to 158 atoms): 79 to 129 s each on 16 vCPUs (AMD EPYC 9755).", "HSE06-D3(BJ) single point in our DFT code, with a search for lower electronic states, 5 runs (127 to 158 atoms): 18 to 27 s each on one H100.", "ωB97M-V single point in our DFT code, with a search for lower electronic states, 5 runs (127 to 158 atoms): 46 to 57 s each on one H100.", "search for a molecule's low forms with the learned potential OrbMol-v2, 6 runs (2 to 31 atoms): 13 to 932 s each on 8 vCPUs (AMD EPYC, Intel Xeon).", "r²SCAN+rVV10 relaxation of a molecule in our DFT code, with the learned potential OrbMol-v2 choosing the steps, 6 runs (2 to 31 atoms): 12 to 823 s each on 16 vCPUs (AMD EPYC).", "r²SCAN+rVV10 single point of a molecule in our DFT code, with a search for lower electronic states, 4 runs (2 to 16 atoms): 32 to 53 s each on 8 vCPUs (AMD EPYC).", "rev-vdW-DF2 single point of a molecule in our DFT code, with a search for lower electronic states, 4 runs (2 to 16 atoms): 18 to 34 s each on 8 vCPUs (AMD EPYC).", "RPBE single point of a molecule in our DFT code, with a search for lower electronic states, 4 runs (2 to 16 atoms): 9 to 20 s each on 8 vCPUs (AMD EPYC).", "HSE06-D3(BJ) single point of a molecule in our DFT code, with a search for lower electronic states, 5 runs (5 to 31 atoms): 12 to 19 s each on one H200.", "ωB97M-V single point of a molecule in our DFT code, with a search for lower electronic states, 5 runs (5 to 31 atoms): 14 to 33 s each on one H200.", "HSE06-D3(BJ) single point of a molecule in our DFT code, with a search for lower electronic states (2 atoms): 19 s on 8 vCPUs (AMD EPYC).", "ωB97M-V single point of a molecule in our DFT code, with a search for lower electronic states (2 atoms): 66 s on 8 vCPUs (AMD EPYC).", "r²SCAN+rVV10 single point of a molecule in our DFT code, with a search for lower electronic states, 2 runs (29 to 31 atoms): 47 to 67 s each on 16 vCPUs (AMD EPYC).", "rev-vdW-DF2 single point of a molecule in our DFT code, with a search for lower electronic states, 2 runs (29 to 31 atoms): 32 to 38 s each on 16 vCPUs (AMD EPYC).", "RPBE single point of a molecule in our DFT code, with a search for lower electronic states, 2 runs (29 to 31 atoms): 17 to 25 s each on 16 vCPUs (AMD EPYC)."]}